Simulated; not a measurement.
{"formula": "Sr2GaSbO6", "space_group": "I4/m", "property": "vacancy", "of": {"defect": "Sr vacancy", "charge": 0}, "method": {"name": "r²SCAN supercell, relaxed in a fixed cell", "program": "dft", "known_error": "In 25 pure metals the vacancy's energy was 0.3 eV from the measured one on average and up to 1.1 eV off, and five vacancies other than O's in compounds with a gap were 0.2 to 1.1 eV too low; no alloy or metallic compound was checked, and of magnetic compounds only two oxides, whose O vacancies were 0.3 and 0.9 eV too high."}, "notes": ["It is in a supercell of 80 atoms that repeats every 11.1 Å.", "In the compound the chemical potential of Sr is at most its element's, and wherever it is lower, the vacancy costs less by as much.", "Only the neutral defect was calculated, though in a crystal with a gap a charged one may cost less.", "The values leave out spin–orbit coupling.", "The remaining notes are on the crystal's structure and ground state.", "The gap in r²SCAN is typically 20 to 30% too narrow, by our tests."], "caution": "Some of these results are doubtful; see the notes after them.", "structure": {"cell": {"a": 5.535, "c": 7.961}, "sites": [["Sr", "4d", 0, 0.5, 0.25], ["Ga", "2a", 0, 0, 0], ["Sb", "2b", 0, 0, 0.5], ["O", "4e", 0, 0, 0.2513], ["O", "8h", 0.2151, 0.2847, 0]], "relaxed_in": "r²SCAN", "starting_structure": "a calculated one from the Materials Project"}, "values": {"formation_energy_with_its_atom_put_in_its_element_eV": 9.87, "the_same_with_no_atom_moved_eV": 10.9, "element_as": "fcc Sr (space group Fm-3m, ferromagnetic in r²SCAN, unlike the real metal; the moments lower that metal by about 8 meV per Sr atom)", "change_of_net_moment_muB": 0.0}, "ground_state": {"method": "r²SCAN", "program": "dft", "energy_above_hull_meV_per_atom": 0, "magnetic_order": "none"}, "notes_on_the_results": {"notes": ["Relaxing moves the nearest atoms: 12 O by 0.05 to 0.18 Å outwards.", "The crystal's gap in r²SCAN is 2.25 eV, and the vacancy leaves 2.0 holes in the valence band or near it. Electrons or holes crowd the band of so small a cell, and an estimate of that, 0.11 eV, has been taken off the energy. Even so, the vacancy's energy can lie 0.5 eV from a lone one's.", "Many real oxides, nitrides and halides trap a hole on one or two anions beside a cation's vacancy, and a functional without exact exchange tends to spread it. So such a vacancy's empty levels may lie much deeper in the gap, and nothing here shows that it is a shallow acceptor.", "A learned potential (PET-OMat) gave DFT its first guess, and found no other low minimum by pushing the atoms around this vacancy. Four further starting structures for DFT had a new bond between two of the vacancy's anions. Those gave no clearly lower form. Also relaxed: the same site from a starting structure with bonded anions, 0.95 eV higher (its largest move is O's 1.51 Å and its shortest new contact is O–O at 1.54 Å); the same site from a starting structure with bonded anions, 0.99 eV higher (its largest move is O's 1.29 Å and its shortest new contact is O–O at 1.50 Å); the same site from a starting structure with bonded anions, 1.03 eV higher (its largest move is O's 1.29 Å and its shortest new contact is O–O at 1.54 Å)."]}, "run_times": {"this_property": ["The learned potential PET-OMat, relaxations of a supercell with a vacancy (79 atoms, 1 defect position): 2.0 min on 16 vCPUs (AMD EPYC).", "r²SCAN relaxation in a fixed cell, 6 runs (2×2×2 k-mesh): from 18 s (79 atoms, 4 steps) to 87 s (79 atoms, 17 steps) on 16 vCPUs (AMD EPYC), summing to 5.1 min.", "r²SCAN single point, 11 runs (79 atoms): from 21 s to 45 s (both of those: 2×2×2 k-mesh, spin-polarised) on 16 vCPUs (AMD EPYC), summing to 6.3 min.", "r²SCAN single point, 3 runs: from 7 s (10 atoms, 4×4×4 k-mesh) to 34 s (79 atoms, 2×2×2 k-mesh) on 4 vCPUs, summing to 49 s.", "Together these used 3.6 vCPU-hours.", "Its runs, timed or not, include those on the perfect crystal, but not any shared ones behind its element's energy."]}}